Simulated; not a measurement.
{"formula": "MgMnSnS4", "space_group": "Imma", "property": "Bader charges", "method": {"name": "r²SCAN, with Bader's analysis of the density", "program": "our DFT code", "known_error": "In our tests on over 100 crystals, our DFT code's and VASP's mean charges of an element differed by 0.01 e in the median, and by about 0.3 e at most, in perchlorates, where our DFT code's match a calculation with all the electrons."}, "notes": ["Sites are numbered by element in the order of the structure's list, and are given only where an element's atoms differ by 0.05 e or more.", "A Bader charge is not an oxidation state: in a salt it's usually smaller, and in an alloy it also counts how the atoms share the space.", "Our own script averages the atoms' charges, and gives any maximum of the density on a bond between two like atoms of a non-metal or metalloid to those atoms.", "Electrons between the atoms, as in an electride, count as an atom's unless the density has a maximum there.", "The values leave out spin–orbit coupling.", "The remaining notes are on the crystal's structure and ground state.", "r²SCAN can give a metal moments that are too large, or that the real one lacks, and can choose the wrong order."], "caution": "The crystal's structure or ground state is in some doubt; see the notes after the results.", "structure": {"cell": {"a": 7.475, "b": 7.615, "c": 10.586}, "sites": [["Mg", "4e", 0, 0.25, 0.6424], ["Mn", "4c", 0.25, 0.25, 0.25], ["Sn", "4a", 0, 0, 0], ["S", "8h", 0, 0.0211, 0.2375], ["S", "8i", 0.2387, 0.25, 0.0049]], "relaxed_in": "r²SCAN", "starting_structure": "a calculated one from the Alexandria database"}, "values": {"mean_charges_e": {"Mg": 1.68, "Mn": 1.31, "Sn": 1.72, "S": -1.18}, "charges_of_unlike_sites_e": {"S1": -1.21, "S2": -1.15}, "mean_basin_volumes_Å3": {"Mg": 6.6, "Mn": 11.4, "Sn": 14.7, "S": 29.5}}, "ground_state": {"method": "r²SCAN", "program": "our DFT code", "energy_above_hull_meV_per_atom": 37, "magnetic_order": "antiferromagnetic"}, "notes_on_the_results": {"notes": ["The remaining notes are on the crystal's structure and ground state.", "The ground state's bands, in r²SCAN, touch or overlap only slightly, and that functional can close a real gap."]}, "run_times": {"this_property": ["Our DFT code, r²SCAN single point with Bader charges (28 atoms, 150 k-points, spin-polarised): 55 s on 16 vCPUs (AMD EPYC)."]}}